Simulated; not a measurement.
{"subject": "a clean grain boundary", "material": "HfO2 (monoclinic)", "boundary": "(112) twin boundary", "method": "Plane-wave PAW DFT in our DFT code, at 0 K, without vibrations or spin–orbit coupling. The cell is a periodic bicrystal of 180 atoms, with two equivalent boundaries about 16 Å apart. r²SCAN relaxed its atoms (to 0.01 eV/Å, from a shaken start in place of the program's test for saddles) and its third vector, with the other two held at r²SCAN's bulk lattice. The boundary's energy is the bicrystal's excess over the perfect crystal, on the same k-points in the plane. The work of separation is the energy to part one boundary into two faces in the same repeat, so it has no plastic work and no larger reconstruction. The faces are as the cut leaves them, and may keep part of the boundary. They may also be rough, or rebuild within that repeat as they relax. r²SCAN relaxed the faces on a coarser mesh, and their energy is on the bicrystal's. The values in HSE06 and PBEsol are single points on r²SCAN's structures, scaled evenly to each method's own bulk volume. The bicrystal's mesh has 6 k-points (4 in HSE06), a Gaussian smearing of 0.01 eV is extrapolated to none, and the smooth cutoff's middle is 540 eV in r²SCAN, 510 eV in HSE06 and 510 eV in PBEsol. The search for lower electronic states was on for these energies.", "search": "Potentials only proposed the structures. 4,797 trials, many with annealing, varied the grains' slide and the boundary's number of atoms, in one coincidence cell alone, at the crystal's own composition. Most ran on the learned potential NEP89, and the learned potential PET-MAD ranked the best. The first two searches, which were independent, ended on the same energy. r²SCAN relaxed 4 candidates, and this is the lowest that ended soundly, or the simplest within 0.003 J/m² plus 0.7% of it. The cut is the weakest that the potential found in 343 trials. It tried flat and wavy cuts, and others from annealing which side each atom goes to, on a fitted count of broken bonds.", "lab_check": "Too few measurements could be compared to pass or fail our energies of oxides' boundaries. The mean error of r²SCAN was 0.83 J/m² for 2 loosely measured polycrystals, MgO and Al₂O₃ (45% of their size). Two or three ordered boundaries stood for each.", "our_tests": "These are of samples from all our crystals. Of 62 boundaries searched again, about three times as long and from other seeds, 4 fell by 3 to 5% in energy and no other by over 1%. In 30, grains 1.7 times as thick changed the energy by 1.3% on average (at most 6.5%), and the excess volume by 0.03 Å (10% of its mean). Relaxing 13 again, with no symmetry and the program's own tolerances and test for saddles, left 12 within 0.5%, while one grain of the other transformed. On six, VASP's r²SCAN was within 3% of our DFT code's in the work of separation, and in the energy within 4%, or 0.003 J/m² for a twin of 0.02.", "doubts": ["Its work of separation is an upper bound, as a larger repeat or a further search may find a weaker cut.", "Some of these results are doubtful; see the notes after them."], "geometry": {"relation": "The upper grain is the lower one turned by 180° about the boundary's normal.", "disorientation_deg": 134, "lower_grain's_directions": {"x": "[1-10]"}, "r²SCAN_lattice_constants_A": [5.113, 5.182, 5.295], "r²SCAN_beta_deg": 99.5, "space_group": "P2₁/c", "in_series": ["twins by 180° about the boundary's normal"]}, "boundary_energy_J_m2": {"r²SCAN": 1.603, "HSE06": 1.55, "PBEsol": 1.578}, "work_of_separation_J_m2": {"r²SCAN": 1.64, "HSE06": 1.42, "PBEsol": 1.49}, "agreement": "The methods agree on the sign of the boundary's energy, and span 3% of r²SCAN's value. The methods agree on the sign of the work of separation, and span 13% of r²SCAN's value.", "r²SCAN_plain_faces": {"about": "r²SCAN relaxed the perfect crystal's slab, 14 Å thick or more and in its smallest repeat, at the flat cut on this plane that the potential found weakest. Where the grains' planes differ, it's the mean of their two slabs. Those faces may be polar, and then lie far above the reconstructed ones that a real crystal would have. The work to those faces is the work of that cleaving less the boundary's energy.", "work_of_cleaving_the_perfect_crystal_J_m2": 3.81, "work_of_separation_to_those_faces_J_m2": 2.21}, "r²SCAN_form": {"about": "A bond joins unlike atoms within 2.81 Å, so any between like atoms go uncounted. An atom is disturbed if its nearest shells, of twelve or more atoms, lie, as a root mean square, over a tenth of the shortest bond from their places in either grain. A hole's radius is the distance from its middle to the nearest nucleus. Counts are for one boundary.", "excess_volume_A3_per_A2": 0.56, "repeat_in_coincidence_cells": 1, "repeat's_area_A2": 68.9, "the_boundary's_plane_is": "no mirror or glide plane", "disturbed_atoms_per_nm2": 52.2, "net_bonds_missing_per_nm2": 11.6, "bonds_cut_in_separation_per_nm2": 18.9, "shortest_distances_A": {"bicrystal": {"Hf–Hf": 3.07, "Hf–O": 1.88, "O–O": 2.48}, "bulk": {"Hf–Hf": 3.31, "Hf–O": 2.04, "O–O": 2.53}}, "roomiest_hole's_radius_A": {"bicrystal": 2.23, "bulk": 2.03}}, "r²SCAN_sites": {"about": "The 12 most disturbed of the boundary's unlike sites, and then the bulk's. The bulk's charges and moments are each element's mean.", "columns": ["element", "height_over_the_boundary_A", "in_each_repeat", "bonds", "shortest_bond_A", "mean_bond_A", "voronoi_volume_A3", "bader_charge_e"], "rows": [["O", -1.04, 1, 2, 1.88, 1.94, 15.7, -1.26], ["Hf", -0.09, 1, 5, 1.88, 2.01, 10.3, 2.61], ["Hf", 0.17, 1, 6, 1.95, 2.07, 9.3, 2.67], ["Hf", 0.89, 1, 6, 1.91, 2.12, 10.2, 2.68], ["O", -1.22, 1, 3, 2.01, 2.11, 14.1, -1.36], ["O", 1.48, 1, 2, 1.91, 1.97, 17.4, -1.26], ["Hf", -0.96, 1, 6, 2.01, 2.12, 10.5, 2.67], ["O", -1.55, 1, 3, 2.04, 2.1, 16.2, -1.34], ["O", 1.04, 1, 3, 2.07, 2.16, 15.1, -1.38], ["O", -1.53, 1, 4, 2.08, 2.2, 12.2, -1.39], ["O", -1.15, 1, 3, 2.04, 2.16, 15.2, -1.35], ["O", 1.17, 1, 3, 2.02, 2.03, 14.0, -1.33], ["Hf", "bulk", null, 7, 2.04, 2.15, 9.2, 2.73], ["O", "bulk", null, 4, 2.14, 2.2, 12.2, -1.36], ["O", "bulk", null, 3, 2.04, 2.08, 13.2, -1.36]]}, "band_edges_eV": {"about": "The bicrystal's levels are of its sampled k-points alone, which can miss their extremes by tenths of an eV, and a level within about 0.05 eV of an edge can't be told from it. The grains' edges are the perfect crystal's, aligned by the potentials at the atoms in their middles, and where the grains differ, the edge nearer to midgap is taken, and their offset alone narrows the cell's gap. A level beyond its edge, or a gap wider than the crystal's, comes from that sampling or the thin grains, and means only that no level was found in the gap there.", "r²SCAN": {"gap": 4.69, "the_perfect_crystal's_gap": 4.59, "highest_filled_level_over_the_valence_edge": -0.02, "lowest_empty_level_over_the_conduction_edge": 0.13, "upper_grain's_edges_over_the_lower's": 0.06}, "HSE06": {"gap": 5.83, "the_perfect_crystal's_gap": 5.71, "highest_filled_level_over_the_valence_edge": -0.03, "lowest_empty_level_over_the_conduction_edge": 0.15, "upper_grain's_edges_over_the_lower's": 0.06}, "PBEsol": {"gap": 4.14, "the_perfect_crystal's_gap": 3.97, "highest_filled_level_over_the_valence_edge": -0.03, "lowest_empty_level_over_the_conduction_edge": 0.18, "upper_grain's_edges_over_the_lower's": 0.04}}, "r²SCAN_other_forms": [{"repeat_in_coincidence_cells": 1, "boundary_energy_J_m2": 1.632, "excess_volume_A3_per_A2": 0.47}, {"repeat_in_coincidence_cells": 1, "boundary_energy_J_m2": 1.648, "excess_volume_A3_per_A2": 0.61}], "r²SCAN_structure": {"about": "The relaxed bicrystal, in Cartesian Å. One boundary lies at z = 15.62, and the other at about 1.", "cell": [[7.28, 0.0, 0.0], [0.515, 9.47, 0.0], [-0.875, -4.063, 31.231]], "atoms": ["O 2.60 2.24 0.00", "O 2.04 6.35 0.08", "O 4.21 4.85 0.11", "Hf 4.21 6.98 0.23", "O 7.43 3.91 0.32", "Hf 2.02 0.56 0.95", "Hf 6.14 1.10 1.21", "O 2.11 4.31 1.94", "O 5.46 2.95 1.98", "Hf 1.62 6.71 2.08", "O 5.28 -0.27 2.16", "O 0.53 1.73 2.18", "O 3.65 6.86 2.28", "O 1.61 8.71 2.34", "Hf 0.17 3.76 2.58", "O 3.08 1.12 2.65", "O 7.15 5.78 2.67", "Hf 3.59 3.16 2.93", "Hf 1.35 0.69 3.94", "Hf 4.72 0.09 4.05", "O 1.68 2.82 4.09", "O 1.76 6.50 4.15", "O 4.03 4.66 4.15", "O 5.58 7.49 4.25", "O 4.49 2.14 4.50", "O 6.73 0.43 4.52", "Hf 3.77 6.63 4.58", "O 6.79 4.05 4.59", "O 3.33 8.86 4.68", "Hf 7.09 6.21 4.83", "Hf 4.97 3.63 5.84", "O 1.42 1.03 6.06", "O 5.27 5.71 6.07", "Hf 1.08 3.26 6.07", "O 0.29 7.70 6.20", "O 4.81 0.01 6.21", "O 0.83 5.22 6.45", "O 3.06 3.47 6.55", "O 3.17 7.09 6.61", "Hf 6.78 0.19 6.67", "O 6.47 2.41 6.69", "Hf 2.93 -0.26 6.90", "Hf 1.27 6.70 7.80", "Hf 4.68 6.24 8.04", "O 1.07 -0.66 8.07", "O 5.02 4.02 8.07", "O 1.13 3.03 8.20", "O 3.35 1.25 8.24", "O 4.45 8.22 8.50", "O 6.67 6.44 8.54", "O 6.21 0.66 8.66", "O 2.78 5.45 8.66", "Hf 3.12 3.23 8.70", "Hf 6.52 2.77 8.93", "Hf 4.35 0.26 9.83", "O 1.33 7.06 10.05", "Hf 0.50 -0.19 10.07", "O 4.62 2.38 10.13", "O 4.73 6.00 10.18", "O 6.96 4.25 10.29", "O 2.47 -0.01 10.52", "O 0.22 1.77 10.53", "O 2.53 3.76 10.67", "Hf 6.72 6.21 10.67", "O 5.86 -1.03 10.67", "Hf 2.83 5.84 10.89", "Hf 0.71 3.26 11.90", "O 4.46 0.61 12.06", "O 1.00 5.42 12.14", "Hf 4.03 2.83 12.15", "O 0.55 -0.43 12.22", "O 3.31 7.33 12.23", "O 2.21 1.98 12.48", "O 6.03 2.97 12.58", "O 3.77 4.81 12.58", "O 6.11 6.65 12.65", "Hf 2.56 -0.09 12.69", "Hf 5.93 -0.69 12.79", "Hf 4.21 6.31 13.81", "O 0.64 3.69 14.07", "O 4.20 -1.12 14.09", "Hf 0.35 5.71 14.16", "O 6.19 0.76 14.40", "O 4.15 2.61 14.46", "O 6.75 -1.73 14.56", "O 2.00 0.27 14.58", "Hf 6.17 2.76 14.66", "O 2.33 6.52 14.75", "O 5.68 5.16 14.79", "Hf 1.14 -1.10 15.52", "Hf 5.26 -0.56 15.78", "O 0.36 5.56 16.41", "Hf 3.58 2.49 16.51", "O 3.59 4.62 16.63", "O 5.76 3.12 16.65", "O 5.20 7.23 16.73", "O -0.28 -0.37 16.78", "O 4.02 0.41 16.93", "Hf 5.59 5.21 17.05", "O 1.78 2.28 17.10", "O 1.92 -1.65 17.29", "Hf 2.07 5.70 17.52", "Hf 3.66 -1.20 18.47", "O 3.88 2.50 18.63", "O 3.91 6.22 18.71", "Hf 0.26 -0.69 18.73", "O -0.08 1.43 18.86", "O 1.68 4.32 18.89", "O 0.93 6.74 19.02", "O 6.06 4.74 19.03", "O 5.53 -0.88 19.13", "Hf 1.78 2.30 19.13", "O 2.19 0.08 19.27", "Hf 5.70 2.66 19.48", "Hf 0.56 5.28 20.42", "Hf 4.42 5.68 20.64", "O 3.59 -1.52 20.66", "O 0.26 3.22 20.69", "O 0.20 -0.60 20.83", "O 5.25 1.24 20.87", "O 4.68 3.73 21.04", "O 2.44 5.57 21.16", "O 6.30 6.49 21.23", "O 2.39 1.85 21.24", "Hf 5.47 -0.73 21.29", "Hf 2.09 -0.25 21.51", "Hf 4.24 2.26 22.45", "Hf 0.84 2.71 22.66", "O 0.51 4.94 22.67", "O 3.93 0.14 22.70", "O 4.39 5.90 22.77", "O 1.71 -1.74 22.89", "O 1.06 0.73 23.10", "O 6.13 2.51 23.16", "O 6.06 -1.21 23.26", "Hf 2.40 5.75 23.28", "O 2.74 3.52 23.29", "Hf 6.26 6.15 23.51", "Hf 0.66 -0.75 24.46", "O 4.18 1.89 24.68", "Hf 4.52 -0.35 24.68", "O 0.34 -2.86 24.71", "O 0.79 2.90 24.80", "O 5.86 4.68 24.87", "O 4.70 -2.33 25.08", "O 2.53 -0.49 25.20", "O 2.99 5.27 25.27", "O 6.41 0.46 25.30", "Hf 6.08 2.69 25.31", "Hf 2.68 3.15 25.52", "Hf 4.83 5.65 26.45", "Hf 0.93 -3.33 26.68", "O 4.53 3.56 26.73", "O 0.62 -1.09 26.74", "O 4.48 -0.16 26.81", "O 2.24 1.68 26.92", "O 1.67 4.16 27.09", "O 6.20 -3.46 27.13", "O 6.66 2.19 27.28", "O 2.81 -2.54 27.31", "Hf 2.50 -0.27 27.32", "Hf 6.36 0.13 27.54", "Hf 1.22 2.75 28.49", "O 4.73 5.32 28.70", "Hf 5.14 3.11 28.83", "O 0.87 -3.18 28.84", "O 0.86 0.67 28.94", "O 5.99 -1.33 28.95", "O 5.24 1.09 29.08", "O -0.28 3.98 29.11", "Hf 6.14 -3.38 29.24", "O 3.01 -0.82 29.26", "O 3.04 2.91 29.34", "Hf 2.75 -2.86 29.49", "Hf 4.85 -0.29 30.44", "O 4.49 -2.41 30.68", "O 5.14 3.13 30.87", "Hf 1.33 0.20 30.91", "O 2.91 5.00 31.04", "O -0.60 -3.69 31.18"]}, "notes_on_the_results": {"doubts": ["Few or none of the search's random starts led straight to this form, so a lower one may well exist."]}, "run_times": ["search for the boundary's low forms, on the learned potential NEP89 (in LAMMPS) and the learned potential PET-MAD, 4 runs: 1,941 to 2,641 s each on 16 vCPUs (AMD EPYC, Intel Xeon).", "r²SCAN relaxation of the bulk, in our DFT code (12 atoms): 27 s on 16 vCPUs (AMD EPYC).", "r²SCAN relaxation of one form of the boundary, with single points of it and of the perfect crystal, in our DFT code, 4 runs (180 to 192 atoms): 360 to 761 s each on 16 vCPUs (AMD EPYC 9755, Intel Xeon).", "r²SCAN single points of the bicrystal and the perfect crystal, in our DFT code, 3 runs (180 to 192 atoms): 496 to 948 s each on 32 vCPUs (AMD EPYC 9755, Intel Xeon).", "search for the weakest cut, on the learned potential PET-MAD (180 atoms): 434 s on 16 vCPUs (AMD EPYC).", "r²SCAN relaxation and single point of the cleaved cell, in our DFT code, 2 runs (180 atoms): 747 to 1,057 s each on 32 vCPUs (AMD EPYC).", "search for the weakest cut, by annealing on formal charges and then on the learned potential PET-MAD (180 atoms): 312 s on 16 vCPUs (AMD EPYC).", "r²SCAN relaxation and single point of the cleaved cell, in our DFT code, 2 runs (180 atoms): 45 to 51 s each on one H100.", "search for the weakest cut, by annealing on broken bonds and then on the learned potential PET-MAD (180 atoms): 707 s on 16 vCPUs (AMD EPYC).", "HSE06 relaxation of the bulk, in our DFT code (12 atoms): 187 s on 16 vCPUs (AMD EPYC).", "HSE06 single points of the bicrystal and the perfect crystal, in our DFT code (180 atoms): 147 s on one H100.", "HSE06 single point of the cleaved cell, in our DFT code (180 atoms): 132 s on one H100.", "PBEsol relaxation of the bulk, in our DFT code (12 atoms): 27 s on 16 vCPUs (AMD EPYC).", "PBEsol single points of the bicrystal and the perfect crystal, in our DFT code (180 atoms): 655 s on 16 vCPUs (Intel Xeon).", "PBEsol single point of the cleaved cell, in our DFT code (180 atoms): 19 s on one H100.", "search for the perfect crystal's weakest flat cut, on the learned potential PET-MAD (84 atoms): 177 s on 8 vCPUs (AMD EPYC).", "r²SCAN relaxation and single point of the cleaved cell, in our DFT code (84 atoms): 414 s on 16 vCPUs (Intel Xeon)."]}